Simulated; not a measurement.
{"formula": "CaCuW2O8", "space_group": "P-1", "property": "effective masses", "method": {"name": "r²SCAN without spin–orbit coupling or phonons, as the bare bands' conductivity masses, averaged over each edge's carriers at 300 K", "program": "The DFT code and BoltzTraP2 26.3.1"}, "notes": ["A carrier's mass is the harmonic mean over directions.", "The distance to the next band is the least at one k-point, among the states within 0.1 eV of the edge.", "The moments are held in their order, which a real crystal may have lost at 300 K. Another order, even of nearly the same energy, can halve or double a heavy mass.", "Values are capped at 50 mₑ. A heavier mass is only rough, and the interpolation's noise can make it far too light.", "The remaining notes are on the crystal's structure and ground state.", "r²SCAN can choose the wrong magnetic order, or give one to a crystal that really has none."], "caution": "Some of these results are doubtful; see the notes after them.", "structure": {"cell": {"a": 4.853, "b": 5.947, "c": 6.13, "alpha": 68.31, "beta": 88.49, "gamma": 67.88}, "sites": [["Ca", "1a", 0, 0, 0], ["Cu", "1f", 0.5, 0, 0.5], ["W", "2i", 0.2449, 0.5196, 0.6721], ["O", "2i", 0.1615, 0.2977, 0.4884], ["O", "2i", 0.2015, 0.3048, 0.9439], ["O", "2i", 0.2858, 0.7821, 0.7312], ["O", "2i", 0.3565, 0.6992, 0.323]], "relaxed_in": "r²SCAN", "starting_structure": "a calculated one from the Alexandria database"}, "values": {"electron_mass_mₑ": 6.3, "electron_masses_by_direction_mₑ": {"at 9° from b": 2.9, "at 17° from the normal to the bc plane": 9.8, "at 10° from the normal to the ab plane": 37}, "electron_density_of_states_mass_mₑ": 8.0, "effective_density_of_conduction_states_at_300_K_per_cm3": 5.7e+20, "distance_to_the_next_conduction_band_of_its_spin_eV": 1.96, "hole_mass_mₑ": 2.2, "hole_masses_by_direction_mₑ": {"at 20° from [1−10]": 0.92, "at 6° from a": 3.5, "at 2° from the normal to the ab plane": "over 50"}, "hole_density_of_states_mass_mₑ": 3.9, "effective_density_of_valence_states_at_300_K_per_cm3": 2e+20, "distance_to_the_next_valence_band_of_its_spin_eV": 0.25}, "ground_state": {"method": "r²SCAN", "program": "dft", "energy_above_hull_meV_per_atom": 40, "magnetic_order": "antiferromagnetic"}, "notes_on_the_results": {"notes": ["Holes: 0.92 mₑ at 20° from [1−10], 3.45 at 6° from a and 77 at 2° from the normal to the ab plane, with a harmonic mean of 2.15. Their density-of-states mass, with all bands and valleys, is 3.94 mₑ. At the edge's own wavevector, the next band of its spin lies 0.36 eV lower. Among the states within 0.1 eV of the edge, that vertical distance falls to about 0.25 eV.", "The gap of these bands, 1.48 eV, is well under HSE06's, 3.61, but HSE06 can overstate the gaps of such compounds, so either may be the nearer.", "The magnetic cell is twice as large as the crystal's primitive cell. That folds the bands, so the next band can be the same one, brought from another wavevector.", "The remaining notes are on the crystal's structure and ground state.", "Without a U, the gap in r²SCAN of a compound with moments on an open d shell can be several times too narrow."], "on_the_method": {"known_error": "We have no test on magnets or on bands as narrow as its electrons', whose masses depend strongly on the functional, and whose real carriers often hop as small polarons."}}, "run_times": {"this_property": ["r²SCAN single point with band energies, 5 runs (24 atoms, 144 k-points, spin-polarised): from 44 s (bands at 98 k-points) to 98 s (bands at 320 k-points) on 16 vCPUs (AMD EPYC), summing to 6.5 min.", "BoltzTraP2, band interpolation and Boltzmann transport (24 atoms, 8 bands, 621 irreducible k-points): 12 s on 4 vCPUs (Intel Xeon).", "Together these used 1.7 vCPU-hours."]}}